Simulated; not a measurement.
{"formula": "Na2Lu2B2TeO10", "space_group": "P2_1/c", "property": "refractive index and optical absorption", "method": {"name": "r²SCAN by independent particles, moved to HSE06's gap, without excitons, local fields, phonons or spin–orbit coupling", "program": "dft", "known_error": "In our tests on 54 crystals with direct gaps over 1.2 eV, it missed the refractive index measured below the gap by 3% on average, while Abbe numbers were about a quarter too high, and absorption near the edge was often only half the measured."}, "notes": ["If p, d or f levels of Te form a band edge, spin–orbit coupling mixes them, which can brighten a weak or forbidden transition, though not one that parity forbids, and can shrink the spread between polarisations.", "r²SCAN puts lutetium's filled 4f level too high, so it may form the valence top here or mix into it, where a real crystal's doesn't.", "The remaining notes are on the crystal's structure and ground state.", "The gap in r²SCAN is typically 20 to 30% too narrow, by our tests."], "values": {"refractive_index_at_long_wavelengths": 1.77, "electronic_permittivity": 3.14, "refractive_index_at_589_nm": 1.79, "refractive_index_at_589_nm_by_polarisation": {"nearly perpendicular to the ab plane": 1.79, "along b": 1.79, "at 5° from a": 1.8}, "birefringence_at_long_wavelengths": 0.016, "birefringence_at_589_nm": 0.016, "abbe_number": 52, "onset_of_direct_absorption_at_1_per_μm_eV": 5.48, "onset_above_band_gap_eV": 0.45, "onset_of_direct_absorption_at_10_per_μm_eV": 5.88, "direct_absorption_at_589_nm_per_μm": 0, "efficiency_of_an_ideal_solar_cell_0.5_μm_thick_by_direct_absorption_percent": 0.0}, "structure": {"cell": {"a": 6.245, "b": 9.818, "c": 6.652, "beta": 103.54}, "sites": [["Na", "4e", 0.4158, 0.1109, 0.8307], ["Lu", "4e", 0.1265, 0.6663, 0.0225], ["B", "4e", 0.3378, 0.1, 0.3727], ["Te", "2a", 0, 0, 0], ["O", "4e", 0.0041, 0.1519, 0.8211], ["O", "4e", 0.1628, 0.6166, 0.3623], ["O", "4e", 0.1964, 0.0612, 0.4911], ["O", "4e", 0.2919, 0.063, 0.1616], ["O", "4e", 0.4774, 0.6718, 0.0516]], "relaxed_in": "r²SCAN", "starting_structure": "a measured one from the Crystallography Open Database"}, "ground_state": {"method": "r²SCAN", "program": "dft", "energy_above_hull_meV_per_atom": 0, "magnetic_order": "none"}, "notes_on_the_results": {"notes": ["Every transition is moved up by 1.19 eV, which makes the least direct gap 5.08 eV, as in HSE06. The band gap in HSE06 is 5.03 eV, and without phonons nothing is absorbed between the two.", "The transition across r²SCAN's least direct gap, at Γ, is forbidden or nearly so: its Kane energy 2|p|²/m is under 0.01 eV. The first transition at that point whose mean Kane energy is 1 eV or more lies 0.43 eV higher.", "Direct absorption that is under 1 per μm, but can still matter in a thick piece, begins at the least direct gap of 5.08 eV.", "Some polarisation reaches 1 per μm at 5.42 eV, and at 5.59 eV all of them do, a spread of 0.16 eV. The first polarisation lies perpendicular to the ab plane and the last along b, 90° apart.", "Up to 12 eV, the mean ε₂, smoothed by 0.1 eV, has peaks of 1.3 at 6.3 eV and 4.9 at 11.1 eV.", "The onsets share the error of HSE06's gap. In our tests on crystals other than halides to which it gave 4 to 6 eV, HSE06 missed 14 measured band gaps by 0.4 eV on average, nearly always too narrow, and 28 edges of absorption by as much, either way."]}, "run_times": {"this_property": ["HSE06 single point with band energies (34 atoms, 12 k-points, bands at 9 k-points): 38 s on 16 vCPUs (AMD EPYC).", "r²SCAN single point with independent-particle optics (34 atoms, 48 k-points, 24-point k-mesh for the optics, 261 bands, k·p interpolation between the k-points): 71 s on 16 vCPUs (AMD EPYC).", "r²SCAN single point with independent-particle optics (34 atoms, 48 k-points, 1 k-point for the optics, 75 empty bands): 25 s on 16 vCPUs (AMD EPYC).", "Together these used 36 vCPU-minutes."]}}